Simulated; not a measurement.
{"formula": "CaBi2O4", "space_group": "C2/c", "property": "point defect", "of": {"defect": "Ni on Ca's site", "site": ["Ca", "8f", 0.2066, 0.2129, 0.3365]}, "method": {"name": "HSE06 supercell at one k-point, with the atoms held where r²SCAN left them after a search in PBEsol, and corrected for its size", "program": "VASP 6.6.1, with our DFT code for the band gap and the permittivities, and pydefect 0.10.1 for the correction", "known_error": "Twelve levels of V to Ni in five semiconductors, none an oxide or halide, lay 0.2 eV too near the valence band on average and up to 0.75."}, "notes": ["Where Ni has a partly filled d or f shell, its levels are less sure, since its structures and spins are r²SCAN's, and a hybrid too can misplace such a shell.", "An electron that might trap itself beside it wasn't sought. Places off the site weren't searched at a charge of 0, and so small an ion may lie lower at one. Only the nearest neighbours are listed, so longer bonds may be left out.", "In such a compound of Bi, HSE06's gap may be too wide as well as too narrow, and the levels' depths err with it.", "The remaining notes are on the crystal's structure and ground state.", "With spin–orbit coupling a gap in r²SCAN is usually too narrow, so it needn't be nearer the real one than the gap without."], "caution": "The crystal's structure or ground state is in some doubt; see the notes after the results.", "values": {"host_band_gap_eV": 3.67, "stable_charges": [1, 0], "transition_levels": [{"charges": "+1/0", "above_valence_band_eV": 0.86, "below_conduction_band_eV": 2.81}]}, "structure": {"cell": {"a": 16.814, "b": 11.64, "c": 12.342, "beta": 125.02}, "sites": [["Ca", "8f", 0.0469, 0.1007, 0.4188], ["Ca", "8f", 0.2066, 0.2129, 0.3365], ["Bi", "8f", 0.0624, 0.4065, 0.4395], ["Bi", "8f", 0.0844, 0.26, 0.9888], ["Bi", "8f", 0.1472, 0.0976, 0.7683], ["Bi", "8f", 0.1911, 0.4618, 0.7844], ["O", "8f", 0.004, 0.1069, 0.9242], ["O", "8f", 0.0597, 0.3657, 0.6054], ["O", "8f", 0.0644, 0.2834, 0.1392], ["O", "8f", 0.1019, 0.062, 0.2844], ["O", "8f", 0.1452, 0.2722, 0.4532], ["O", "8f", 0.1873, 0.0826, 0.6356], ["O", "8f", 0.2002, 0.4899, 0.6216], ["O", "8f", 0.2239, 0.1844, 0.1595]], "relaxed_in": "r²SCAN", "starting_structure": "a calculated one from the Materials Project"}, "ground_state": {"method": "r²SCAN", "program": "our DFT code", "energy_above_hull_meV_per_atom": 0, "magnetic_order": "none"}, "notes_on_the_results": {"notes": ["Charges from +2 to −2 were calculated, in a supercell of 56 atoms whose images lie 10.2 Å apart. There, at one mean-value k-point, away from Γ, VASP relaxed 26 defect structures with PBEsol, and then, with r²SCAN, the best at each charge that the defect held. A relaxation stops, often at its first step in the second functional, once it is predicted to gain under 4 meV more in the first or 8 meV in the second, and that gain is counted. One that runs out of steps may have up to 50 meV left. The size correction (after Kumagai and Oba) uses a static permittivity of 8 to 23 by axis. Of two sites it is on the one that is lowest at a charge of 0, by 0.28 eV in PBEsol. Its other charges were started only there, and on another site its levels may differ.", "VASP then ran HSE06 on four of the defect's structures and on the perfect cell, with the atoms held. Those are the states that were stable in r²SCAN or might become so, and the hybrid hasn't tested any other charge. The valence-band top is the perfect cell's highest level, moved by r²SCAN's step from its k-point to the true top, and the gap of 3.7 eV is HSE06's by our DFT code. These values leave out spin–orbit coupling, which narrows the ground state's gap by 0.12 eV.", "As the Fermi level rises through the gap, the defect's charge goes from +1 to 0. (+1/0) lies 0.86 eV above the valence-band top and 2.81 eV below the conduction-band bottom. No negative state was found to be stable in the gap (though the crossing (0/−1) lies only 0.44 eV inside the conduction band).", "Counting from the valence-band top, the study from r²SCAN's energies, in the same gap, has (+2/+1) at 0.52 eV; (+1/0) at 1.31 eV.", "At a charge of 0, with two unpaired electrons and 89% of the atoms' spin on one Ni, it has 5 O at 2.01 to 2.10 Å, where Ca had 6 O at 2.30 to 2.71 Å (of which 1 O is now 3.36 Å away), and lies 0.3 Å off the site. At a charge of +1, with one unpaired electron and 78% of the atoms' spin on one Ni, it has 5 O at 1.89 to 2.02 Å, where Ca had 6 O at 2.30 to 2.71 Å (of which 1 O is now 3.47 Å away), and lies 0.4 Å off the site, and 2 O atoms have moved 0.7 Å towards the defect's site.", "The remaining notes are on the crystal's structure and ground state.", "Learned potentials relaxed some other structures of this formula and put them higher, and DFT didn't calculate them, so one may still be lower.", "The ground state's band edges weren't searched for again with spin–orbit coupling, so its gap with that may be too wide.", "Without spin–orbit coupling, a wide gap in r²SCAN of an oxide of Bi is typically within about 10% of the measured edge of absorption."]}, "run_times": {"this_property": ["Our DFT code, r²SCAN single point (56 atoms, 12 k-points): 10 s on 16 vCPUs (AMD EPYC).", "Our DFT code, HSE06 single point with band energies (56 atoms, 9 k-points, bands at 1 k-point): 4.9 min on 32 vCPUs (AMD EPYC).", "Our DFT code, r²SCAN single point with band energies (56 atoms, 3×3×3 k-mesh, bands at 4 k-points): 23 s on 16 vCPUs (AMD EPYC).", "Our DFT code, r²SCAN DFPT Γ-point phonons, permittivity and Born charges with their ground state (56 atoms, 12 k-points, further k-points of its own for the field's response): 6.2 min on 16 vCPUs (AMD EPYC).", "pydefect, finite-size charge corrections, 32 runs: 1 to 4 s each on 4 vCPUs, summing to 72 s.", "Its runs, timed or not, include those on the perfect crystal, and the semilocal search for the defect's structures."]}}